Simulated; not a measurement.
{"formula": "Tl2SnS3", "space_group": "C2/m", "property": "the gap and the moments in a hybrid functional", "method": {"name": "a hybrid functional, starting from the crystal as relaxed in r²SCAN+rVV10", "program": "dft", "settings": {"hybrid": "r2SCAN0"}, "run_in": "r²SCAN0", "as_run": ["The DFT code calculated the crystal as relaxed in r²SCAN+rVV10, with no atom moved, in r²SCAN0, which has 25% exact exchange at every range, with the rest of exchange and correlation from r²SCAN."], "in_general": "Bands and any moments are made self-consistent in the hybrid from the ground state's magnetic order, with atoms held and without spin–orbit coupling. The less a crystal screens, the more exact exchange it needs. In our tests against 125 nonmagnetic solids' measured gaps, HSE06 was mostly nearer where PBE0 gave under 5 eV, which averaged 0.5 too wide. PBE0 was nearer above. Beyond 6.5 eV both fell short. The DFT code gives the levels and the moments, and our own scripts find the band edges among them.", "caveats": ["Spin–orbit coupling, which is left out, may narrow this gap. In our tests on 202 insulators with thallium, pooled over methods from PBE and r²SCAN to hybrids and G₀W₀, it took 0.15 eV off the gap in the median, and up to 1.0."]}, "notes": ["The DFT code calculated the crystal as relaxed in r²SCAN+rVV10, with no atom moved, in r²SCAN0, which has 25% exact exchange at every range, with the rest of exchange and correlation from r²SCAN."], "values": {"band_gap_by_r²SCAN0_in_eV": 2.24}, "structure": {"cell": {"a": 22.97, "b": 3.851, "c": 7.376, "beta": 93.69}, "sites": [["Tl", "4i", 0.0076, 0, 0.2535], ["Tl", "4i", 0.1614, 0, 0.7854], ["Sn", "4i", 0.3496, 0, 0.7224], ["S", "4i", 0.2172, 0, 0.2815], ["S", "4i", 0.4099, 0, 0.4742], ["S", "4i", 0.4139, 0, 0.9874]], "relaxed_in": "r²SCAN+rVV10", "starting_structure": "a measured one from the Crystallography Open Database"}, "notes_on_the_results": {"notes": ["Band gap (r²SCAN0): 2.24 eV, indirect, from Γ to the zone-boundary point k = (0.5, 0.5, 0). The least direct gap is 2.33 eV, at Γ. Spin–orbit coupling, which is left out, may narrow this gap. In our tests on 202 insulators with thallium, pooled over methods from PBE and r²SCAN to hybrids and G₀W₀, it took 0.15 eV off the gap in the median, and up to 1.0. r²SCAN+rVV10's own gap is 1.07 eV, and its least direct gap is 1.11 eV. Here k is in the reciprocal axes of the conventional cell."]}, "run_times": {"this_calculation": ["r²SCAN0 single point with band energies (12 atoms, 64 k-points, bands at 4 k-points): 70 s on 16 vCPUs (Intel Xeon)."]}}